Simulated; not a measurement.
{"formula": "KCdB3O6", "space_group": "C2/c", "property": "spin–orbit splittings at the band edges", "method": {"name": "r²SCAN with spin–orbit coupling", "program": "dft", "known_error": "In our tests on 11 semiconductors with no atom heavier than tellurium, r²SCAN's split-off energies were typically 5% under the measured ones (in Carrier and Wei, arXiv:cond-mat/0403409), while its gaps are usually too narrow, and its spin splittings have had only one test against measurement (Sakano et al., arXiv:1205.3005)."}, "notes": ["The bands, and so the gap, were made self-consistent with spin–orbit coupling, with no atom moved.", "The crystal has an inversion, which with time reversal keeps every level twofold, so no band's spins are split.", "Coordinates of k are in the reciprocal axes of the conventional cell.", "The remaining notes are on the crystal's structure and ground state.", "The gap in r²SCAN is typically 20 to 30% too narrow, by our tests."], "values": {"r²SCAN_gap_without_the_coupling_eV": 4.4, "r²SCAN_gap_with_the_coupling_eV": 4.4, "valence_top_at": "near k = (0.31, 0, 0.25)", "conduction_bottom_at": "Γ", "valence_spin_splitting_meV": 0, "valence_spin_splitting_coefficient_α_eV_Å": 0, "conduction_spin_splitting_meV": 0, "conduction_spin_splitting_coefficient_α_eV_Å": 0}, "structure": {"cell": {"a": 7.203, "b": 13.276, "c": 12.466, "beta": 106.78}, "sites": [["K", "8f", 0.0767, 0.2427, 0.1314], ["Cd", "8f", 0.0523, 0.426, 0.6226], ["B", "8f", 0.1233, 0.1928, 0.6262], ["B", "8f", 0.1562, 0.0789, 0.9118], ["B", "8f", 0.1717, 0.0113, 0.6561], ["O", "8f", 0.0294, 0.0018, 0.3799], ["O", "8f", 0.0774, 0.1752, 0.9119], ["O", "8f", 0.1521, 0.4333, 0.0615], ["O", "8f", 0.1999, 0.2833, 0.6277], ["O", "8f", 0.2105, 0.432, 0.8166], ["O", "8f", 0.2431, 0.1094, 0.6631]], "relaxed_in": "r²SCAN", "starting_structure": "a measured one from the Crystallography Open Database"}, "ground_state": {"method": "r²SCAN", "program": "dft", "energy_above_hull_meV_per_atom": 15, "magnetic_order": "none"}, "notes_on_the_results": {"notes": ["Without the coupling, neither edge is a threefold level that lies clear of the other bands, so no split-off energy is given."]}, "run_times": {"this_property": ["r²SCAN+SOC single point with band energies (44 atoms, 24 k-points, with a search for the band edges over many further k-points): 50 s on 16 vCPUs (AMD EPYC)."]}}